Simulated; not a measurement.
{"formula": "TiIrZnGa", "space_group": "F-43m", "property": "band gap", "method": {"name": "HSE06, without phonons or spin–orbit coupling, but for the values that name the coupling", "program": "dft", "known_error": "In our tests on nine compounds of Pd, Pt or Ir without moments, none an oxide, fluoride or chloride, HSE06 missed the measured gap by 0.3 eV on average, either way."}, "notes": ["In our tests on eight semiconductors of Ru or Ir, HSE06's gaps were 0.3 eV wider than measured on average, and r²SCAN's were the nearer in six.", "The change that spin–orbit coupling makes to the gap is from HSE06 made self-consistent with it."], "structure": {"cell": {"a": 6.123}, "sites": [["Ti", "4a", 0, 0, 0], ["Ir", "4c", 0.25, 0.25, 0.25], ["Zn", "4d", 0.75, 0.75, 0.75], ["Ga", "4b", 0.5, 0.5, 0.5]], "relaxed_in": "r²SCAN", "starting_structure": "a calculated one from the Alexandria database"}, "values": {"band_gap_eV": 0.69, "gap_type": "indirect", "valence_top_at": "L", "conduction_bottom_at": "X", "least_direct_gap_eV": 1.1, "least_direct_gap_at": "L", "band_gap_with_spin_orbit_eV": 0.69, "least_direct_gap_with_spin_orbit_eV": 1.05}, "ground_state": {"method": "r²SCAN", "program": "dft", "energy_above_hull_meV_per_atom": 88, "band_gap_eV": 0.42, "band_gap_with_spin_orbit_eV": 0.39, "magnetic_order": "none"}, "run_times": {"this_property": ["HSE06 single point with band energies (4 atoms, 7×7×7 k-mesh, bands at 2 k-points): 14 s on 16 vCPUs (AMD EPYC).", "HSE06 single point (4 atoms, 4×4×4 k-mesh): 7 s on 16 vCPUs (AMD EPYC).", "HSE06+SOC single point (4 atoms, 4×4×4 k-mesh): 20 s on 16 vCPUs (AMD EPYC).", "Together these used 11 vCPU-minutes."]}}